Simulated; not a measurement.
{"formula": "CuV2Se4", "space_group": "Pm", "property": "plasma frequency and Fermi velocity", "method": {"name": "r²SCAN", "program": "The DFT code and BoltzTraP2 26.3.1", "known_error": "In our tests on 28 metals, its plasma frequencies missed the measured ones by 13% in the median and were mostly too high, most of all in the magnets Fe and FeSn, at 1.7 and 2.6 times the measured."}, "notes": ["BoltzTraP2 interpolated the bands from 1066 irreducible k-points. The sums over the Fermi surface are at 300 K, without spin–orbit coupling. The plasma frequency is Drude's, unscreened. All electrons are taken to have one mean free path λ, which isn't calculated. Correlations that make electrons heavier are left out.", "These are the figures of the magnetic order that is given, and can change much with that order.", "The remaining notes are on the crystal's structure and ground state.", "Without a U, r²SCAN can turn an insulating sulfide or selenide with moments into a metal, as r²SCAN did GaV₄S₈ in our tests, though most such metals had no gap in HSE06 either.", "r²SCAN can give a metal moments that are too large, or that the real one lacks, and can choose the wrong order."], "values": {"plasma_frequency_eV": 1.34, "rms_fermi_velocity_1e5_m_per_s": 1.74, "resistivity_times_mean_free_path_1e-16_ohm_m2": 53.3, "lowest_plasma_frequency_eV": 0.9, "highest_plasma_frequency_eV": 1.58, "resistivity_times_mean_free_path_along_best_axis_1e-16_ohm_m2": 36.0, "resistivity_times_mean_free_path_along_worst_axis_1e-16_ohm_m2": 111, "spin_polarisation_of_current_percent": 33}, "structure": {"cell": {"a": 6.207, "b": 3.638, "c": 6.564, "beta": 107.48}, "sites": [["Cu", "1a", 0, 0, 0], ["V", "1a", 0.1895, 0, 0.4292], ["V", "1b", 0.6129, 0.5, 0.416], ["Se", "1a", 0.4081, 0, 0.1689], ["Se", "1a", 0.8851, 0, 0.6273], ["Se", "1b", 0.3989, 0.5, 0.6697], ["Se", "1b", 0.9069, 0.5, 0.1994]], "relaxed_in": "r²SCAN", "starting_structure": "a calculated one, made by putting other elements into a structure from the Materials Project or the Crystallography Open Database and relaxing it with the learned potential PET-OMat"}, "ground_state": {"method": "r²SCAN", "program": "dft", "energy_above_hull_meV_per_atom": 50, "magnetic_order": "ferromagnetic"}, "notes_on_the_results": {"notes": ["The plasma frequency is 1.58 eV along b, 1.45 along c and 0.90 normal to the bc plane, with a root mean square of 1.34.", "The resistivity times λ is 36.0 × 10⁻¹⁶ Ω m² along b, 51.5 at 2° from c and 111 at 2° from the normal to the bc plane, with a harmonic mean of 53.3.", "The mean plasma frequency is 1.10 eV for the majority spin and 0.78 eV for the minority spin, which add in squares. In these sums the two spins have 0.40 and 0.06 states per eV and atom, with root-mean-square velocities of 1.52 and 2.77 × 10⁵ m/s. With one relaxation time, the current's spin polarisation is 33%, in favour of the majority spin."]}, "run_times": {"this_property": ["r²SCAN single point with band energies, 6 runs (7 atoms, 640 k-points, spin-polarised): from 39 s (bands at 144 k-points) to 54 s (bands at 533 k-points) on 16 vCPUs (AMD EPYC), summing to 4.8 min.", "BoltzTraP2, band interpolation and Boltzmann transport, 3 runs (7 atoms, 7 bands): from 3 s (144 irreducible k-points) to 6 s (1,066 irreducible k-points) on 4 vCPUs (Intel Xeon), summing to 12 s.", "Together these used 77 vCPU-minutes."]}}